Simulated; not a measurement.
{"formula": "Pd2CuZn8", "space_group": "P-1", "property": "electric field gradients and quadrupole couplings", "method": {"name": "r²SCAN", "program": "dft", "known_error": "In our tests on 74 crystals, 83 quadrupole couplings of various elements lay typically 10% from the measured ones, and within 25% four times in five, though small ones can be far off."}, "notes": ["The gradients are for atoms at rest. Vzz is the tensor's principal value of largest size. A coupling is the size of eQVzz/h, for the isotope's tabulated quadrupole moment Q (Stone, IAEA, INDC(NDS)-0833, 2021). A site's number counts its element's sites in the structure's order."], "caution": "Some of these results are doubtful; see the notes after them.", "structure": {"cell": {"a": 4.633, "b": 4.674, "c": 7.068, "alpha": 96.79, "beta": 90.15, "gamma": 98.62}, "sites": [["Pd", "2i", 0.3698, 0.1822, 0.7228], ["Cu", "1a", 0, 0, 0], ["Zn", "2i", 0.0852, 0.5437, 0.1775], ["Zn", "2i", 0.1748, 0.0871, 0.3576], ["Zn", "2i", 0.2736, 0.6381, 0.5464], ["Zn", "2i", 0.4583, 0.7324, 0.9119]], "relaxed_in": "r²SCAN", "starting_structure": "a calculated one from the Alexandria database"}, "values": {"sites": {"Pd": {"Vzz_1e21_V_per_m2": null}, "Cu": {"Vzz_1e21_V_per_m2": -2.63, "asymmetry": 0.49, "Vzz_axis": "towards a neighbouring Pd", "isotope": "63Cu", "quadrupole_coupling_size_MHz": 14.0, "highest_NQR_line_MHz": 7.27}, "Zn1": {"Vzz_1e21_V_per_m2": 1.77, "asymmetry": 0.67, "isotope": "67Zn", "quadrupole_coupling_size_MHz": 5.23, "highest_NQR_line_MHz": 1.46}, "Zn2": {"Vzz_1e21_V_per_m2": 2.54, "asymmetry": 0.76, "isotope": "67Zn", "quadrupole_coupling_size_MHz": 7.5, "highest_NQR_line_MHz": 2.06}, "Zn3": {"Vzz_1e21_V_per_m2": -2.6, "asymmetry": 0.89, "isotope": "67Zn", "quadrupole_coupling_size_MHz": 7.68, "highest_NQR_line_MHz": 2.07}, "Zn4": {"Vzz_1e21_V_per_m2": 1.7, "asymmetry": 0.34, "isotope": "67Zn", "quadrupole_coupling_size_MHz": 5.01, "highest_NQR_line_MHz": 1.47}}}, "ground_state": {"method": "r²SCAN", "program": "dft", "energy_above_hull_meV_per_atom": 39, "magnetic_order": "none"}, "notes_on_the_results": {"notes": ["In 10²¹ V/m², Vzz comes out as −0.94 (asymmetry 0.72) at Pd. That isn't given as a value, since it changes much with the k-points.", "At Cu, a coarser mesh of k-points changes the gradient by 7%.", "By Löwdin's projections, Cu's d orbitals hold 9.82 electrons, and dxy + dx²−y² − (dxz + dyz)/2 − dz² is −0.01, with z along the axis of Vzz. These counts move charge from anions to cations, so they compare only between sites with like neighbours, and to about 0.03 electron. A positive imbalance makes Vzz more positive, but uneven p orbitals, which aren't counted, often outweigh it.", "At Zn1, Zn2, Zn3 and Zn4, a coarser mesh of k-points may change the gradient by up to a quarter, or by 0.04 × 10²¹ V/m² where it is small.", "Where the asymmetry is near 1, Vzz's sign and axis say little."]}, "run_times": {"this_property": ["r²SCAN single point with electric field gradients, 2 runs (11 atoms): 28 s (1,320 k-points) and 37 s (594 k-points) on 16 vCPUs (AMD EPYC).", "r²SCAN single point (11 atoms, 594 k-points): 44 s on 16 vCPUs (AMD EPYC).", "Together these used 29 vCPU-minutes."]}}